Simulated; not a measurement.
{"formula": "Bi2O2ICl", "space_group": "P4mm", "property": "Bader charges", "method": {"name": "r²SCAN+rVV10, with Bader's analysis of the density", "program": "our DFT code", "known_error": "In our tests on over 100 crystals, our DFT code's and VASP's mean charges of an element differed by 0.01 e in the median, and by about 0.3 e at most, in perchlorates, where our DFT code's match a calculation with all the electrons."}, "notes": ["Sites are numbered by element in the order of the structure's list, and are given only where an element's atoms differ by 0.05 e or more.", "A Bader charge is not an oxidation state: in a salt it's usually smaller, and in an alloy it also counts how the atoms share the space.", "Our own script averages the atoms' charges, and gives any maximum of the density on a bond between two like atoms of a non-metal or metalloid to those atoms.", "The values leave out spin–orbit coupling.", "The remaining notes are on the crystal's structure and ground state.", "The gap in r²SCAN+rVV10 is typically 20 to 30% too narrow, by our tests.", "With spin–orbit coupling a gap in r²SCAN+rVV10 is usually too narrow, so it needn't be nearer the real one than the gap without."], "values": {"mean_charges_e": {"Bi": 1.85, "O": -1.24, "I": -0.52, "Cl": -0.71}, "charges_of_unlike_sites_e": {"Bi1": 1.93, "Bi2": 1.78}, "mean_basin_volumes_Å3": {"Bi": 18.9, "O": 12.1, "I": 39.4, "Cl": 27.9}}, "structure": {"cell": {"a": 3.934, "c": 8.356}, "sites": [["Bi", "1a", 0, 0, 0], ["Bi", "1b", 0.5, 0.5, 0.2963], ["O", "2c", 0.5, 0, 0.1484], ["I", "1a", 0, 0, 0.5187], ["Cl", "1b", 0.5, 0.5, 0.8417]], "relaxed_in": "r²SCAN+rVV10", "starting_structure": "a calculated one, made by putting other elements into a structure from the Materials Project or the Crystallography Open Database and relaxing it with the learned potential PET-OMat"}, "ground_state": {"method": "r²SCAN+rVV10", "program": "our DFT code", "energy_above_hull_meV_per_atom": 12, "magnetic_order": "none"}, "run_times": {"this_property": ["Our DFT code, r²SCAN+rVV10 single point with Bader charges (6 atoms, 294 k-points): 15 s on 4 vCPUs (Intel Xeon)."]}}